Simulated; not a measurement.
{"formula": "ScMnGe", "space_group": "P-62m", "property": "dilute substitutional solute", "of": {"solute": "B", "on_the_site_of": "Ge"}, "method": {"name": "r²SCAN supercell, relaxed in a fixed cell and corrected for its strain", "program": "dft", "known_error": "In pure non-magnetic metals, plain r²SCAN missed 22 measured heats of solution by 0.13 eV on average and up to 0.5, 32 changes of volume by 0.6 Å³ and up to 3.8, with transition metals' the worst, and 18 bindings with a vacancy by 0.07 eV and up to 0.2, and all three heats at saturation were 0.3 to 0.7 eV too high; no compound was checked; no magnet was checked in this functional."}, "notes": ["An element's sites are numbered in the order in which the structure lists them.", "The remaining notes are on the crystal's structure and ground state.", "r²SCAN can give a metal moments that are too large, or that the real one lacks, and can choose the wrong order.", "r²SCAN's large moments on Mn made several metals' volumes over 5% too large in our tests."], "caution": "Some of these results are doubtful; see the notes after them.", "structure": {"cell": {"a": 6.725, "c": 3.966}, "sites": [["Sc", "3f", 0.4185, 0, 0], ["Mn", "3g", 0.7583, 0, 0.5], ["Ge", "1a", 0, 0, 0], ["Ge", "2d", "1/3", "2/3", 0.5]], "relaxed_in": "r²SCAN", "starting_structure": "a calculated one from the Materials Project"}, "values": {"replaces": "Ge", "site": ["Ge", "1a", 0, 0, 0], "heat_of_solution_from_its_element_eV": -0.48, "chemical_potential_of_the_replaced_atom_for_that_heat_from_its_element_eV": -1.44, "heat_of_solution_at_saturation_eV": 0.57, "change_of_volume_Å3_per_solute_atom": -11.8}, "ground_state": {"method": "r²SCAN", "program": "dft", "energy_above_hull_meV_per_atom": 0, "magnetic_order": "antiferromagnetic"}, "notes_on_the_results": {"notes": ["One atom of B took the place of one of Ge in an antiferromagnetic supercell of 72 atoms that repeats every 10.4 Å, and the atoms were relaxed in the fixed cell. Each of three unlike sites was calculated.", "Its heat of solution on Ge1 is −0.48 eV, counted from α-rhombohedral B (space group R-3m), so dissolving it gives off heat. That is for the growth of the host that favours the solute most, with a chemical potential, counted from the element at 0 K, of −1.44 eV for Ge, in equilibrium with elemental Mn and solid Sc₅Ge₃ from the Materials Project. The heat would be 0.06 eV on Ge2 and 0.08 eV on Ge2. At saturation the heat on Ge1 is 0.57 eV, with chemical potentials, counted from the elements at 0 K, of −1.05 eV for B and −1.44 eV for Ge, in equilibrium with elemental Mn, solid ScB₂ from the Materials Project and solid Sc₅Ge₃ from the Materials Project. The higher the heat at saturation, the less dissolves there. The other elements' sites weren't calculated, and may be cheaper.", "With the B on Ge1, relaxing moves the nearest atoms: 6 Mn by 0.20 Å inwards on average; 3 Sc by 0.10 Å inwards. The B ends 0.02 Å off the site, and as nearest neighbours has 6 Mn at 2.31 to 2.41 Å and 3 Sc at 2.66 to 2.76 Å. By the cell's stress and the host's bulk modulus, each atom of B would shrink the crystal by 11.8 Å³, or 68% of a mean atom's volume. For the fixed cell's strain, 0.02 eV has been taken off its energy there. For a large misfit, larger cells changed the heats by up to 0.2 eV in our three tests, and may change them by more. The B itself has next to no moment. The cell has a net moment of 0.36 μB.", "On Ge2 the B would change the volume by −11.8 Å³, has next to no moment, and has 3 Mn at 2.41 to 2.48 Å and 6 Sc at 2.70 to 2.75 Å. On Ge2 it would change the volume by −11.2 Å³, has a moment of 0.13 μB, and has 3 Mn at 2.42 to 2.49 Å and 6 Sc at 2.69 to 2.73 Å.", "No site between the atoms was calculated, and B usually prefers one in a metal. Each cell was relaxed again after the B had been pushed 0.3 Å off its place, so that no symmetry could hold it. That gained no more than 0.02 eV. A lower form may still have been missed. Zero-point motion and the entropy of vibrations are left out.", "The remaining notes are on the crystal's structure and ground state.", "In its magnetic order, a distortion strains the crystal by up to 0.4% and shifts atoms by up to 0.03 Å, which is averaged out in the structure that is given."]}, "run_times": {"this_property": ["Choice of a supercell: 3 s on 16 vCPUs (AMD EPYC).", "r²SCAN single point (18 atoms, 512 k-points, spin-polarised): 79 s on 16 vCPUs (AMD EPYC).", "r²SCAN single point, 5 runs (spin-polarised): from 63 s (18 atoms, 512 k-points) to 9.5 min (72 atoms, 128 k-points) on 16 vCPUs (AMD EPYC), summing to 30 min.", "r²SCAN relaxation in a fixed cell, 9 runs (72 atoms, 18 k-points, spin-polarised): from 2.4 min (4 steps) to 5.8 min (5 steps) on 16 vCPUs (AMD EPYC), summing to 31 min.", "Together these used 17 vCPU-hours.", "Its runs, timed or not, include those on the perfect crystal, but not any shared ones behind its elements' energies and its competing phases."]}}